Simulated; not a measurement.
{"formula": "BaGa", "space_group": "R-3m", "property": "relaxed structure and formation energy", "method": {"name": "r²SCAN+rVV10", "program": "dft", "known_error": "On layered crystals in our tests, it missed measured formation enthalpies by 0.08 eV per atom and volumes by 1.9% on average. Its competing phases and elements may have used one too. Put on one zero, their energies agreed within 0.13 meV per atom in nine of ten, but about one magnetic run in fifty ended in another state."}, "notes": ["A learned potential took the relaxation's first steps, and DFT finished it. No distortion of lower symmetry was looked for, except any that an order of spins or orbitals brings, so the crystal may be unstable against one.", "The hull is built from a list of measured and predicted phases of these elements, in the same method. Most of those were relaxed by a learned potential and then loosely by DFT, which in a few left the potential's cell as it was.", "The states at the Fermi level are averaged over about 0.1 eV.", "The formation energy is relative to bcc Ba and α-Ga."], "structure": {"cell": {"a": 4.42, "c": 27.345}, "sites": [["Ba", "6c", 0, 0, 0.087], ["Ga", "6c", 0, 0, 0.3333]], "relaxed_in": "r²SCAN+rVV10", "before_relaxation": {"source": "a calculated one from the Alexandria database", "space_group": "R-3m", "cell": {"a": 4.48, "c": 27.351}, "sites": [["Ba", "6c", 0, 0, 0.0881], ["Ga", "6c", 0, 0, 0.3329]]}}, "values": {"formation_energy_eV_per_atom": -0.478, "energy_above_hull_meV_per_atom": 18, "cohesive_energy_eV_per_atom": 3.11, "band_gap_eV": 0.0, "states_at_fermi_level_per_eV_per_atom": 0.31, "unenhanced_sommerfeld_coefficient_mJ_per_K2_per_mol_of_atoms": 0.72, "density_g_per_cm3": 4.46, "volume_Å3_per_atom": 38.56, "magnetic_order": "none", "dimensions_of_bonding": 2, "is_polar": false, "nearest_neighbours_Å": {"Ga–Ga": 2.55, "Ba–Ga": 3.49}, "neighbours": {"Ba": "6 Ga at 3.49 Å and 6 Ba at 4.42 Å", "Ga": "3 Ga at 2.55 Å and 6 Ba at 3.49 Å"}, "lowest_mixture_of_other_formulas": [{"formula": "Ba8Ga7", "space_group": "P2_13", "share_of_atoms": 0.577, "formation_energy_eV_per_atom": -0.475, "structure_is_from": "the Materials Project"}, {"formula": "Ba5Ga6", "space_group": "P6_3/mcm", "share_of_atoms": 0.423, "formation_energy_eV_per_atom": -0.517, "structure_is_from": "the Materials Project"}], "energy_above_that_mixture_meV_per_atom": 15}, "notes_on_the_results": {"notes": ["The strongest bonds, judged by their lengths, form layers, and the shortest contact between those is Ba–Ba at 5.05 Å.", "The crystal lies 18 meV per atom above another structure of this formula, one built by analogy with a form of EuGa, in space group P-1. That structure has a formation energy of −0.496 eV per atom and 32.8 Å³ per atom, and is listed with 8 atoms in its primitive cell. On its own mesh of k-points, that structure's gap is zero in r²SCAN+rVV10.", "The relaxed crystal is itself among the listed phases, one from Alexandria.", "No lower state came from starting with parallel or opposed spins."]}, "run_times": {"relaxation_and_ground_state": ["The learned potential PET-MAD, first guess at the structure, which DFT may not use (4 atoms): 14 s on 4 vCPUs (AMD EPYC).", "r²SCAN+rVV10 single point, 7 runs: from 6 s (4 atoms, 256 k-points, light settings) to 20 s (4 atoms, 256 k-points, spin-polarised, light settings) on 4 vCPUs (AMD EPYC), summing to 84 s.", "r²SCAN+rVV10 single point, 2 runs (8 atoms, 128 k-points, spin-polarised, light settings): 10 to 13 s each on 16 vCPUs (AMD EPYC).", "r²SCAN+rVV10 relaxation (4 atoms, 338 k-points, 6 steps): 14 s on 4 vCPUs (AMD EPYC).", "r²SCAN+rVV10 relaxation (4 atoms, 1,350 k-points, 3 steps): 10 s on 16 vCPUs (AMD EPYC).", "r²SCAN+rVV10 single point with band energies, 3 runs (4 atoms, 392 k-points): from 11 s (bands at 65 k-points) to 14 s (bands at 156 k-points) on 4 vCPUs (AMD EPYC), summing to 36 s.", "r²SCAN+rVV10 single point with band energies (4 atoms, 392 k-points, bands at 584 k-points): 11 s on 16 vCPUs (AMD EPYC).", "Together these used 22 vCPU-minutes."]}}